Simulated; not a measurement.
{"material": "GaN with Nd on 25% of the cation sites, stress-free", "wanted": "its permittivity, stiffness and piezoelectric constants", "series": ["GaN with 12 X on cation sites, in a cell of 48 formula units, stress-free: the element X changes", "GaN with n Nd on cation sites, in a cell of 48 formula units, stress-free: the number n changes"], "method": "Plane-wave PAW DFT in our DFT code, at 0 K, in a neutral periodic cell of 48 formula units, Ga36Nd12N48, with a smooth cutoff centred at 570 eV (510 in HSE06). Structures were searched with the learned potential PET-MAD, and relaxed on the forces of r²SCAN+rVV10. The cations are in one fixed quasi-random arrangement. The cell's a and c are relaxed, and it keeps its hexagonal shape. The 4f shell of Nd is held in the core. Values in r²SCAN, PBEsol, LDA and HSE06 are each relaxed again in that functional, on its own lattice. Gaps are between the last filled and the first empty level on four k-points that include Γ, after a search for lower electronic states. Optical permittivities and Born charges are by perturbation theory, on k-points that our DFT code refines. The ions' harmonic response, the stiffness and the Berry phases are by finite differences on a shifted 2×2×2 k-mesh, and in HSE06 on those four points.", "definitions": "Permittivities are relative and at fixed strain, stiffnesses are at fixed field, and piezoelectric constants are the proper ones. All are those of one domain, with no part from moving walls, hopping defects or a change of phase. Axis 3 is c, from a cation to the anion that it bonds along c, and the tensors are averaged about it. d33f = e33/C33 and e31f = e31 − e33·C13/C33 are a clamped film's, kt² = e33²/(e33² + ε₀·ε33·C33), and the sound speed is the longitudinal one at open circuit. The effective polar frequency is that at which one vibration with all the Born charges' strength would give the ions' part of the permittivity. The shifts are means along axis 3, for a field or a strain along it, and linearity is tested only there. Coordinations are Hoppe's effective ones.", "known_errors": ["Mean errors of r²SCAN+rVV10 against measurements at room temperature, with marks that were set beforehand: undoped wurtzites' stiffness, 5% on 15 values (mark 10%); undoped wurtzites' piezoelectric constants, 17% on 6 values (mark 20%); undoped wurtzites' static permittivity, 8% on 5 values (mark 15%); d33 in wurtzite alloys other than AlScN, 57% on 4 values (mark 30%), which misses; their gain in d33, 37% on 6 changes with doping (mark 50%); wurtzites' optical permittivity, 12% on 11 values (mark 10%) and 37% on 5 changes with doping (mark 50%), which misses.", "For GaN alone, the sizes were off by these amounts: static permittivity +0 to +1% (2 values); stiffness −2 to +5% (5 values); optical permittivity +1% (1 value).", "Most alloys' measured values are films' or resonators', and laboratories differ by up to about half, so that error may not all be the method's. Strained films, GaN's piezoelectric constants and hosts other than AlN, GaN and ZnO weren't checked against measurements.", "Against denser k-meshes, in three alloys, the semilocal permittivities, stiffnesses and e33 moved by 0.2% at most, and the shears' e by under 2%.", "In 8 polar cells VASP, along our DFT code's patterns of shifts, differed on average by 12.6% in the ions' part of ε33, 1.2% in e33 and 0.3% in C33.", "In 12 nitride alloys, the standard deviation between two or three quasi-random arrangements was 0 to 8% in e33, 1 to 12% in d33f and 0 to 5% in ε33."], "phases": {"wurtzite": {"static_permittivity_33": {"r²SCAN+rVV10": 14.82, "r²SCAN": 14.95, "PBEsol": 15.69, "LDA": 15.16, "HSE06": 14.35}, "static_permittivity_11": {"r²SCAN+rVV10": 12.65, "r²SCAN": 12.69, "PBEsol": 13.19, "LDA": 12.85, "HSE06": 11.99}, "optical_permittivity_33": {"r²SCAN+rVV10": 6.39, "r²SCAN": 6.36, "PBEsol": 7.01, "LDA": 6.87, "HSE06": 5.89}, "optical_permittivity_11": {"r²SCAN+rVV10": 6.38, "r²SCAN": 6.35, "PBEsol": 6.99, "LDA": 6.86, "HSE06": 5.87}, "e33_C_per_m2": {"r²SCAN+rVV10": 1.15, "r²SCAN": 1.09, "PBEsol": 1.25, "LDA": 1.3, "HSE06": 1.18}, "e31_C_per_m2": {"r²SCAN+rVV10": -0.64, "r²SCAN": -0.59, "PBEsol": -0.65, "LDA": -0.7, "HSE06": -0.61}, "e15_C_per_m2": {"r²SCAN+rVV10": -0.43, "r²SCAN": -0.39, "PBEsol": -0.4, "LDA": -0.44, "HSE06": -0.39}, "d33_pm_per_V": {"r²SCAN+rVV10": 8.0, "r²SCAN": 7.5, "PBEsol": 9.4, "LDA": 9.4, "HSE06": 8.0}, "d31_pm_per_V": {"r²SCAN+rVV10": -4.2, "r²SCAN": -3.9, "PBEsol": -4.8, "LDA": -4.9, "HSE06": -4.1}, "d15_pm_per_V": {"r²SCAN+rVV10": -7.4, "r²SCAN": -6.5, "PBEsol": -7.2, "LDA": -7.6, "HSE06": -6.2}, "d33f_pm_per_V": {"r²SCAN+rVV10": 4.44, "r²SCAN": 4.26, "PBEsol": 5.21, "LDA": 5.06, "HSE06": 4.6}, "e31f_C_per_m2": {"r²SCAN+rVV10": -1.12, "r²SCAN": -1.04, "PBEsol": -1.2, "LDA": -1.27, "HSE06": -1.1}, "thickness_coupling_kt2_percent": {"r²SCAN+rVV10": 3.7, "r²SCAN": 3.4, "PBEsol": 4.5, "LDA": 4.7, "HSE06": 4.1}, "C33_GPa": {"r²SCAN+rVV10": 258, "r²SCAN": 255, "PBEsol": 240, "LDA": 257, "HSE06": 256}, "C11_GPa": {"r²SCAN+rVV10": 237, "r²SCAN": 235, "PBEsol": 226, "LDA": 239, "HSE06": 241}, "C12_GPa": {"r²SCAN+rVV10": 119, "r²SCAN": 115, "PBEsol": 113, "LDA": 121, "HSE06": 116}, "C13_GPa": {"r²SCAN+rVV10": 108, "r²SCAN": 105, "PBEsol": 105, "LDA": 113, "HSE06": 106}, "C44_GPa": {"r²SCAN+rVV10": 59, "r²SCAN": 60, "PBEsol": 56, "LDA": 58, "HSE06": 63}, "sound_speed_along_c_km_per_s": {"r²SCAN+rVV10": 6.44, "r²SCAN": 6.41, "PBEsol": 6.24, "LDA": 6.37, "HSE06": 6.44}, "gap_eV": {"r²SCAN+rVV10": 1.83, "r²SCAN": 1.85, "PBEsol": 1.45, "LDA": 1.59, "HSE06": 2.64}, "lattice_constants_A": {"r²SCAN+rVV10": [3.363, 5.366], "r²SCAN": [3.372, 5.38], "PBEsol": [3.367, 5.358], "LDA": [3.334, 5.313], "HSE06": [3.375, 5.367]}, "what_explains_them_in_r²SCAN+rVV10": {"c_over_a": 1.596, "mean_u": 0.383, "least_and_most_buckling_of_a_column_A": [0.2, 0.79], "volume_per_cation_site_A3": 26.28, "density_g_per_cm3": 6.469, "by_element": {"Ga": {"coordination": 3.9, "bond_A": 1.97, "bader_charge_e": 1.62, "born_charge_11_33_e": [2.73, 2.8], "shift_against_N_pm_per_MV_per_cm": 0.31, "shift_against_N_pm_per_percent_of_strain": 0.68}, "Nd": {"coordination": 4.0, "bond_A": 2.317, "bader_charge_e": 1.88, "born_charge_11_33_e": [3.47, 3.7], "shift_against_N_pm_per_MV_per_cm": 0.6, "shift_against_N_pm_per_percent_of_strain": 2.27}, "N": {"coordination": 3.5, "bond_A": 1.999, "bader_charge_e": -1.68, "born_charge_11_33_e": [-2.91, -3.02]}}, "largest_shear_stress_that_the_held_shape_leaves_GPa": 1.5, "effective_polar_frequency_11_33_per_cm": [461, 412], "ions'_part_of_the_permittivity_33": {"linear": 8.43, "between fields of ±1 MV/cm": 8.43}, "with_the_ions_clamped": {"e33_C_per_m2": -0.93, "C33_GPa": 351}, "ions'_part_of_e33_C_per_m2": {"linear": 2.08, "between strains of ±0.5%": 2.08}}}}, "changes": {"from": "GaN, stress-free", "the wurtzite phase's static permittivity along c": {"r²SCAN+rVV10": 4.28, "r²SCAN": 4.32, "PBEsol": 4.5, "LDA": 4.46, "HSE06": 4.07, "methods_agree_on_the_sign": "yes"}, "the wurtzite phase's e33, in C/m²": {"r²SCAN+rVV10": 0.36, "r²SCAN": 0.36, "PBEsol": 0.5, "LDA": 0.49, "HSE06": 0.41, "methods_agree_on_the_sign": "yes"}, "the wurtzite phase's d33 with its plane clamped, in pm/V": {"r²SCAN+rVV10": 2.48, "r²SCAN": 2.44, "PBEsol": 3.25, "LDA": 3.08, "HSE06": 2.68, "methods_agree_on_the_sign": "yes"}, "the wurtzite phase's thickness coupling kt², in %": {"r²SCAN+rVV10": 2.1, "r²SCAN": 2.0, "PBEsol": 3.0, "LDA": 3.0, "HSE06": 2.5, "methods_agree_on_the_sign": "yes"}, "the wurtzite phase's C33, in GPa": {"r²SCAN+rVV10": -146, "r²SCAN": -144, "PBEsol": -142, "LDA": -152, "HSE06": -145, "methods_agree_on_the_sign": "yes"}}, "r²SCAN+rVV10_structure_of_the_wurtzite_phase": {"cell_A": [[10.089, 0.0, 0.0], [0.0, 11.649, 0.0], [0.0, 0.0, 10.732]], "fractional_positions": {"Ga": "0.0016 0.0091 0.9941; 0.1585 0.2539 0.0031; 0.9956 0.1610 0.2476; 0.1611 0.4112 0.2402; 0.9888 0.0031 0.5017; 0.1388 0.2569 0.4961; 0.9876 0.1717 0.7479; 0.1505 0.4158 0.7523; 0.9978 0.4977 0.9919; 0.0067 0.6745 0.2571; 0.1532 0.9254 0.2659; 0.9870 0.4974 0.5048; 0.1490 0.7567 0.5062; 0.9834 0.6621 0.7404; 0.1514 0.9188 0.7444; 0.3245 0.1793 0.2701; 0.5080 0.4051 0.2662; 0.5129 0.2462 0.4933; 0.3303 0.4959 0.0096; 0.5021 0.7462 0.9934; 0.5141 0.9269 0.2635; 0.5165 0.7495 0.5090; 0.5125 0.9081 0.7416; 0.8367 0.2461 0.9916; 0.6752 0.1567 0.2664; 0.6817 0.9938 0.5030; 0.8318 0.2492 0.5076; 0.6774 0.1590 0.7396; 0.8406 0.4176 0.7521; 0.6651 0.5045 0.9967; 0.8351 0.7440 0.9895; 0.8462 0.9204 0.2539; 0.6814 0.5030 0.5103; 0.8340 0.7502 0.5040; 0.6831 0.6720 0.7509; 0.8460 0.9135 0.7433", "Nd": "0.1287 0.7551 0.0003; 0.3359 0.9948 0.0179; 0.5137 0.2637 0.0223; 0.3369 0.9963 0.4836; 0.3154 0.1607 0.7407; 0.5118 0.4111 0.7354; 0.3383 0.6728 0.2419; 0.3162 0.4901 0.4814; 0.3297 0.6770 0.7469; 0.6828 0.9887 0.9947; 0.8489 0.4097 0.2451; 0.6755 0.6772 0.2408", "N": "0.0026 0.0043 0.1844; 0.1551 0.2473 0.1893; 0.9884 0.1627 0.4344; 0.1181 0.4066 0.4177; 0.9961 0.0105 0.6847; 0.1284 0.2637 0.6779; 0.9991 0.1705 0.9350; 0.1615 0.4162 0.9404; 0.0306 0.5239 0.1712; 0.1548 0.7705 0.2127; 0.9931 0.6616 0.4415; 0.1340 0.9125 0.4438; 0.9970 0.5010 0.6881; 0.1298 0.7601 0.6904; 0.9653 0.6436 0.9174; 0.1528 0.9380 0.9231; 0.3314 0.0086 0.2430; 0.5050 0.2385 0.2369; 0.3208 0.2029 0.4522; 0.5289 0.4116 0.4516; 0.3325 0.9647 0.6990; 0.5175 0.2214 0.6724; 0.3224 0.1831 0.9541; 0.4970 0.4437 0.9430; 0.3377 0.4667 0.2003; 0.5038 0.7882 0.1692; 0.3312 0.6933 0.4720; 0.5354 0.9028 0.4404; 0.3079 0.4872 0.6905; 0.5320 0.7510 0.6864; 0.3337 0.6614 0.9794; 0.5030 0.8939 0.9176; 0.6766 0.9998 0.2122; 0.8296 0.2232 0.1767; 0.6772 0.1586 0.4478; 0.8296 0.4123 0.4593; 0.6796 0.9939 0.6906; 0.8303 0.2535 0.6901; 0.6845 0.1725 0.9186; 0.8316 0.4123 0.9451; 0.6492 0.4868 0.1788; 0.8660 0.7653 0.1727; 0.6740 0.6620 0.4543; 0.8383 0.9116 0.4392; 0.6984 0.5156 0.6926; 0.8354 0.7551 0.6851; 0.6692 0.6680 0.9445; 0.8694 0.8989 0.9245"}}, "run_times": ["one phase's search with PET-MAD, and its r²SCAN+rVV10 relaxations in our DFT code, 2 runs (96 atoms): 260 to 422 s each on 8 vCPUs (AMD EPYC, Intel Xeon).", "r²SCAN+rVV10 relaxations and responses to fields and strains, for 1 phase, in our DFT code (96 atoms): 4,274 s on 16 vCPUs (AMD EPYC).", "the phases relaxed again in r²SCAN, in our DFT code, with steps from PET-MAD (96 atoms): 240 s on 8 vCPUs (Intel Xeon).", "r²SCAN relaxations and responses to fields and strains, for 1 phase, in our DFT code (96 atoms): 5,144 s on 16 vCPUs (Intel Xeon).", "the phases relaxed again in PBEsol, in our DFT code, with steps from PET-MAD (96 atoms): 200 s on 8 vCPUs (Intel Xeon).", "PBEsol relaxations and responses to fields and strains, for 1 phase, in our DFT code (96 atoms): 2,715 s on 16 vCPUs (AMD EPYC).", "the phases relaxed again in LDA, in our DFT code, with steps from PET-MAD (96 atoms): 68 s on 8 vCPUs (AMD EPYC).", "LDA relaxations and responses to fields and strains, for 1 phase, in our DFT code (96 atoms): 6,513 s on 16 vCPUs (Intel Xeon).", "HSE06 relaxations and responses to fields and strains, for 1 phase, in our DFT code (96 atoms): 11,212 s on 16 vCPUs (AMD EPYC)."]}